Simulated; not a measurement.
{"formula": "PbSnTe2", "space_group": "R3m", "property": "point defect", "of": {"defect": "V on Sn's site"}, "method": {"name": "r²SCAN+rVV10 supercell at one k-point, searched from several starting structures in PBEsol, corrected for its size, and set against HSE06's band edges", "program": "VASP 6.6.1, with our DFT code for the band edges and the permittivity, and pydefect 0.10.1 for the correction", "known_error": "Twenty-nine levels of Ti to Cu, nearly all in tetrahedral semiconductors, were 0.2 eV from measured ones on average, but both in gaps of over 3.5 eV were 0.8 too high; formation energies were 0.5 eV off for Schottky and Frenkel pairs, nearly all in halides, and a like calculation of neutral oxygen vacancies was 0.8 eV off."}, "notes": ["Charges from +3 to −1 were calculated, in a supercell of 48 atoms whose images lie 12.2 Å apart. There, at one mean-value k-point, away from Γ, VASP relaxed 27 defect structures with PBEsol, and then, with r²SCAN+rVV10, the best at each charge that the defect held. A relaxation stops, often at its first step in the second functional, once it is predicted to gain under 4 meV more in the first or 8 meV in the second, and that gain is counted. One that runs out of steps may have up to 50 meV left. The size correction (after Kumagai and Oba) uses a static permittivity of 37 to 45 by axis.", "Where V has a partly filled d or f shell, its levels are less sure, since r²SCAN misplaces such a shell.", "The remaining notes are on the crystal's structure and ground state.", "Without spin–orbit coupling, the gap in r²SCAN+rVV10 of a compound of Pb, Bi or Po can be far wider than the real one, as it is in PbTe and Bi₂Te₃.", "With spin–orbit coupling a gap in r²SCAN+rVV10 is usually too narrow, so it needn't be nearer the real one than the gap without."], "caution": "Some of these results are doubtful; see the notes after them.", "values": {"host_band_gap_eV": 0.53, "stable_charges": [0], "transition_levels": [], "formation_energy_with_fermi_level_at_valence_band_top_eV": {"+2": 0.75, "+1": 0.45, "0": 0.41}, "formation_energy_with_fermi_level_in_mid_gap_eV": 0.41, "growth_for_these_energies": {"favours_the_defect": "most", "chemical_potentials_from_elements_at_0_K_eV": {"V": -0.7, "Sn": 0.0}, "in_equilibrium_with": ["the phases into which the crystal would decompose, in its place", "solid SnTe from the Materials Project", "solid VTe from the Materials Project"]}, "unpaired_electrons": {"0": 3}}, "structure": {"cell": {"a": 4.42, "c": 24.235}, "sites": [["Pb", "3a", 0, 0, 0], ["Sn", "3a", 0, 0, 0.172], ["Te", "3a", 0, 0, 0.5937], ["Te", "3a", 0, 0, 0.7713]], "relaxed_in": "r²SCAN+rVV10", "starting_structure": "a calculated one from the Alexandria database"}, "ground_state": {"method": "r²SCAN+rVV10", "program": "our DFT code", "energy_above_hull_meV_per_atom": 58, "magnetic_order": "none"}, "notes_on_the_results": {"notes": ["Aligned by the mean electrostatic potential, HSE06's valence-band top lies 0.09 eV below r²SCAN+rVV10's, and its conduction-band bottom 0.10 eV above r²SCAN+rVV10's, whose gap is 0.34 eV with the supercell's settings. Spin–orbit coupling is left out, and may narrow that gap by up to about 1 eV. Unless it is said below, a deep level stays put while those edges move, so its depth changes by that edge's shift.", "The defect is neutral at every Fermi level, with no level in the gap. No positive state was found to be stable in the gap (though the crossing (+1/0) lies only 0.05 eV inside the valence band).", "At a charge of 0, with three unpaired electrons and 91% of the atoms' spin on one V, it has 6 Te at 2.88 to 3.08 Å, where Sn had 6 Te at 3.03 to 3.33 Å.", "These energies put the crystal 58 meV per atom above its competing phases of other formulas, so it is taken as level with them, which narrows the chemical potentials' range or fixes them.", "With the Fermi level at the valence-band top, the formation energy is 1.92 eV at a charge of +3. By these runs that charge is never stable, and in a larger cell the defect may not keep it.", "No growth is in equilibrium with so unstable a crystal. Its own atoms' chemical potentials are on average 0.06 eV higher than those that are used, and one element's may be many times that, which would shift the formation energies, but not the levels.", "At a charge of +2 and +1, where it isn't stable, the last carriers may be the band's own, which only so small a cell holds near the defect. Only the nearest neighbours are listed, so longer bonds may be left out.", "The remaining notes are on the crystal's structure and ground state.", "Another structure of this formula, one from the Materials Project in space group R-3m, lies 53 meV per atom below the crystal."]}, "run_times": {"this_property": ["Our DFT code, r²SCAN single point, 2 runs (4 atoms): 5 s (75 k-points) and 8 s (338 k-points) on 4 vCPUs (AMD EPYC).", "Our DFT code, r²SCAN single point with band energies, 5 runs (4 atoms, 196 k-points): from 5 s (bands at 4 k-points) to 13 s (bands at 99 k-points) on 4 vCPUs (AMD EPYC), summing to 41 s.", "Our DFT code, HSE06 single point with band energies (4 atoms, 108 k-points, bands at 9 k-points): 86 s on 16 vCPUs (AMD EPYC).", "Our DFT code, r²SCAN DFPT Γ-point phonons, permittivity and Born charges with their ground state (4 atoms, 196 k-points, 784-point k-mesh for the density and further k-points of its own for the field's response): 44 s on 16 vCPUs (AMD EPYC).", "pydefect, finite-size charge corrections, 28 runs: 2 to 4 s each on 4 vCPUs, summing to 71 s.", "Its runs, timed or not, include those on the perfect crystal, and any on an element, but not those behind its hull of competing phases."]}}